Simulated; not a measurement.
{"formula": "Ba3SrGe2O8", "space_group": "P-3m1", "property": "refractive index and optical absorption", "method": {"name": "r²SCAN by independent particles, moved to HSE06's gap, without excitons, local fields, phonons or spin–orbit coupling", "program": "dft", "known_error": "In our tests on 54 crystals with direct gaps over 1.2 eV, it missed the refractive index measured below the gap by 3% on average, while Abbe numbers were about a quarter too high, and absorption near the edge was often only half the measured."}, "notes": ["The remaining notes are on the crystal's structure and ground state.", "The gap in r²SCAN is typically 20 to 30% too narrow, by our tests."], "structure": {"cell": {"a": 5.999, "c": 7.609}, "sites": [["Ba", "1a", 0, 0, 0], ["Ba", "2d", "1/3", "2/3", 0.3351], ["Sr", "1b", 0, 0, 0.5], ["Ge", "2d", "1/3", "2/3", 0.794], ["O", "2d", "1/3", "2/3", 0.0207], ["O", "6i", 0.1771, 0.8229, 0.7026]], "relaxed_in": "r²SCAN", "starting_structure": "a calculated one from the Alexandria database"}, "values": {"refractive_index_at_long_wavelengths": 1.8, "electronic_permittivity": 3.26, "refractive_index_at_589_nm": 1.83, "refractive_index_at_589_nm_by_polarisation": {"across c": 1.81, "along c": 1.88}, "birefringence_at_long_wavelengths": 0.065, "birefringence_at_589_nm": 0.068, "abbe_number": 45, "onset_of_direct_absorption_at_1_per_μm_eV": 5.95, "onset_above_band_gap_eV": 0.13, "onset_of_direct_absorption_at_10_per_μm_eV": 6.59, "direct_absorption_at_589_nm_per_μm": 0, "efficiency_of_an_ideal_solar_cell_0.5_μm_thick_by_direct_absorption_percent": 0.0}, "ground_state": {"method": "r²SCAN", "program": "dft", "energy_above_hull_meV_per_atom": 36, "magnetic_order": "none"}, "notes_on_the_results": {"notes": ["Every transition is moved up by 0.92 eV, which makes the least direct gap 5.82 eV, as in HSE06. That is also its band gap.", "The transition across r²SCAN's least direct gap, at Γ, is allowed: its Kane energy 2|p|²/m is 1.71 eV, as a mean over polarisations (2.6 across c and 0.00 along c). That is summed over the 2 transitions within about 0.03 eV of the lowest.", "Some polarisation reaches 1 per μm at 5.88 eV, and at 6.23 eV all of them do, a spread of 0.35 eV. By axis, it is first reached at 5.88 eV across c and 6.23 eV along c.", "Up to 13 eV, the mean ε₂, smoothed, has peaks of 5.7 at 8.1 eV and 3.0 at 10.7 eV.", "The onsets share the error of HSE06's gap. In our tests on crystals other than halides to which it gave 4 to 6 eV, HSE06 missed 14 measured band gaps by 0.4 eV on average, nearly always too narrow, and 28 edges of absorption by as much, either way."]}, "run_times": {"this_property": ["HSE06 single point with band energies (14 atoms, 36 k-points, bands at 3 k-points): 21 s on 16 vCPUs (AMD EPYC).", "r²SCAN single point with independent-particle optics, 2 runs (14 atoms, 100 k-points): 21 s (1 k-point for the optics, 50 empty bands) and 9.6 min (69 empty bands) on 4 vCPUs (AMD EPYC).", "Together these used 46 vCPU-minutes."]}}